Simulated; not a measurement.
{"formula": "Sc2Ir6P", "space_group": "Fm-3m", "property": "relaxed structure and formation energy", "method": {"name": "r²SCAN", "program": "our DFT code", "known_error": "On alloys and other crystals with few anions or none in our tests, it missed measured formation enthalpies by 0.05 eV per atom and volumes by 1.5% on average. Its competing phases and elements may have used any of our builds. Put on one zero, their energies agreed within 0.13 meV per atom in nine of ten, but about one magnetic run in fifty ended in another state."}, "notes": ["A learned potential took the relaxation's first steps, and DFT finished it. No distortion of lower symmetry was looked for, except any that an order of spins or orbitals brings, so the crystal may be unstable against one.", "The values with spin–orbit coupling rest on a further run, with no atom moved. All the others leave it out. In our tests on six compounds, our DFT code and VASP differed by 0.01 eV per atom on average in the coupling's effect on the formation energy.", "The hull is built from a list of measured and predicted phases of these elements, in the same method. Most of those were relaxed by a learned potential and then loosely by DFT, which in a few left the potential's cell as it was.", "In our tests the cohesive energies of 22 transition metals missed by 0.4 eV per atom on average, and a compound carries its elements' errors in proportion.", "The states at the Fermi level are averaged over about 0.1 eV.", "The formation energy is relative to hcp Sc (ferromagnetic in r²SCAN, unlike the real metal; the moments lower that metal by about 40 meV per Sc atom), fcc Ir and black P (measured enthalpies usually start from red P or else from white P, which lies higher).", "Our list of phases has no other structure of this formula, so none was compared."], "values": {"formation_energy_eV_per_atom": -0.749, "energy_above_hull_meV_per_atom": 40, "cohesive_energy_eV_per_atom": 6.77, "band_gap_eV": 0.0, "states_at_fermi_level_per_eV_per_atom": 0.42, "unenhanced_sommerfeld_coefficient_mJ_per_K2_per_mol_of_atoms": 0.98, "density_g_per_cm3": 15.19, "volume_Å3_per_atom": 15.48, "magnetic_order": "none", "formation_energy_with_spin_orbit_eV_per_atom": -0.713, "band_gap_with_spin_orbit_eV": 0.0, "states_at_fermi_level_with_spin_orbit_per_eV_per_atom": 0.43, "dimensions_of_bonding": 3, "is_polar": false, "nearest_neighbours_Å": {"Ir–P": 2.2, "Sc–Ir": 2.91}, "neighbours": {"Sc": "12 Ir at 2.91 Å [cuboctahedron]", "Ir": "1 P at 2.20 Å, 8 Ir (4 at 2.70 and 4 at 3.12 Å) and 4 Sc at 2.91 Å", "P": "6 Ir at 2.20 Å [PIr₆ octahedron]"}, "lowest_mixture_of_other_formulas": [{"formula": "Sc2Ir5P2", "space_group": "P4/mmm", "share_of_atoms": 0.5, "formation_energy_eV_per_atom": -0.974, "structure_is_from": "Alexandria"}, {"formula": "ScIr7", "space_group": "Fm-3m", "share_of_atoms": 0.267, "formation_energy_eV_per_atom": -0.389, "structure_is_from": "Alexandria"}, {"formula": "ScIr2", "space_group": "P6_3/mmc", "share_of_atoms": 0.233, "formation_energy_eV_per_atom": -0.848, "structure_is_from": "OQMD"}], "energy_above_that_mixture_meV_per_atom": 40}, "structure": {"cell": {"a": 8.229}, "sites": [["Sc", "8c", 0.25, 0.25, 0.25], ["Ir", "24e", 0.2677, 0, 0], ["P", "4a", 0, 0, 0]], "relaxed_in": "r²SCAN", "before_relaxation": {"source": "a calculated one from the Alexandria database", "space_group": "Fm-3m", "cell": {"a": 8.294}, "sites": [["Sc", "8c", 0.25, 0.25, 0.25], ["Ir", "24e", 0.2683, 0, 0], ["P", "4a", 0, 0, 0]]}}, "notes_on_the_results": {"notes": ["The ScIr₂ in the mixture lies 37 meV per atom below a measured form, which is in space group Fd-3m (COD 2310175).", "No lower state came from starting with parallel spins."]}, "run_times": {"relaxation_and_ground_state": ["The learned potential PET-MAD, first guess at the structure, which DFT may not use (9 atoms): 10 s on 4 vCPUs (Intel Xeon).", "Our DFT code, r²SCAN single point, 5 runs (9 atoms): from 7 s (6×6×6 k-mesh, light settings) to 12 s (6×6×6 k-mesh, spin-polarised, light settings) on 4 vCPUs, summing to 47 s.", "Our DFT code, r²SCAN relaxation (9 atoms, 7×7×7 k-mesh, 5 steps): 15 s on 4 vCPUs (Intel Xeon).", "Our DFT code, r²SCAN single point with band energies (9 atoms, 7×7×7 k-mesh, bands at 68 k-points): 12 s on 4 vCPUs (AMD EPYC).", "Our DFT code, r²SCAN single point with density of states (9 atoms, 5×5×5 k-mesh, 10×10×10 k-mesh for the density of states): 13 s on 4 vCPUs (AMD EPYC).", "Our DFT code, r²SCAN+SOC single point with density of states (9 atoms, 5×5×5 k-mesh, 10×10×10 k-mesh for the density of states): 12 s on 16 vCPUs (AMD EPYC).", "Together these used 9.7 vCPU-minutes."]}}